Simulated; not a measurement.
{"material": "Pm-3m TaIr₃(110) on P4₂/mnm Ti₂N(111)", "family": "joints between two conductors", "design": {"substrate": "Ti2N", "film": "TaIr3", "fit": 1}, "method": "One abrupt interface between two stoichiometric slabs in vacuum, at 0 K, with the film strained to the substrate. Indices are on the axes of each space group's standard setting. Each crystal was relaxed beforehand in r²SCAN+rVV10 in VASP. The learned potential PET-MAD ranked its faces and endings, and with D3 chose the arrangement, and but for magnetic metals and some other magnets set the film's thinning and inner displacements and each slab's far face, which DFT holds as they are. r²SCAN+rVV10 in our DFT code (PAW, 480 eV, dipole correction) relaxed up to 6 Å on each side of the interface, and the same atoms of each slab alone, for up to three pairs of endings. The values are those of the pair with the highest work of separation less the cost of its two cuts, which is the potential's less what the bare slabs gain in DFT.", "check_against_measurements": {"summary": "The works were compared with published values for 30 pairs. The 6 pairs of solid elements, whose values rest on estimated surface energies, were 0.27 J/m² off (root mean square), but the 24 of a metal on a carbide, nitride or boride, mostly measured as liquid drops and then raised by 28% (the median by which the solid metals' calculated surface energies exceed their liquids' measured surface tensions), were 1.3 J/m² too high on average, and their differences hardly beat predicting none (1.15 against 1.26 J/m²). The work functions of 41 faces, nearly all of elements, were 0.31 eV off, and 0.11 eV too low on average. Works between other compounds, and the distance, are unchecked. About a fifth of the library was added after this comparison: most of its magnets, ordered alloys and semimetals, every crystal of over 24 atoms, and those with Pr, Nd or a noble gas.", "properties": {"work of separation": {"bar": "missed, with an error in a change of 1.18 J/m², against a bar of 0.45 and 1.44 for predicting no change", "least_change_taken_as_resolved": "1.45 J/m²"}, "contact potential": {"bar": "missed, with an error in a change of 0.41 eV, against a bar of 0.30 and 0.82 for predicting no change", "least_change_taken_as_resolved": "0.45 eV"}}}, "warnings": ["Nothing tests how far the two crystals would react in time, or whether this interface could be grown. Other faces, endings or oxygen contents can give very different values."], "substrate": {"formula": "Ti2N", "space_group": "P4_2/mnm", "lattice_lengths_A": [4.933, 4.933, 3.024], "face": "(111)", "cells_in_the_ending": 1, "outer_planes_before_relaxing": "Ti₃N, Ti at 0.4 Å, N at 1.4 Å, Ti₃N at 2.4 Å", "on_the_relaxed_bare_face": "each element's outermost atom lies at a depth of 0.0 Å for N and 0.1 Å for Ti", "bare_work_function_eV": 4.38}, "film": {"formula": "TaIr3", "space_group": "Pm-3m", "lattice_lengths_A": [3.886, 3.886, 3.886], "face": "(110)", "cells_in_the_ending": 1, "outer_planes_before_relaxing": "Ir₂, TaIr at 1.4 Å, Ir₂ at 2.7 Å", "on_the_relaxed_bare_face": "each element's outermost atom lies at a depth of 0.0 Å for Ir and 1.2 Å for Ta", "note": "The lattice lengths are the unstrained crystal's, and the bare levels the strained film's.", "bare_work_function_eV": 4.56}, "fit": "3 cells of TaIr₃(110) on 2 of Ti₂N(111), with [1-11] along [1-10], in 64.4 Å² and 132 atoms; the film is strained by +3.6% and −3.0% in the plane and +0.3% along its normal", "values": {"work_of_separation_J_per_m2": 5.71, "shortest_distance_across_A": 2.13, "contact_potential_eV": 0.19}, "standard_errors": {}, "definitions": {"work_of_separation_J_per_m2": "The energy to part the interface into two relaxed slabs, with the film still strained.", "shortest_distance_across_A": "The shortest distance between an atom of the substrate and one of the film.", "contact_potential_eV": "The film's work function less the substrate's, on the bare faces that join."}, "search": ["the learned potential PET-MAD, with D3's dispersion, relaxed 32 placings of 4 pairs of endings, and has a work of separation of 5.98 J/m² for this one", "Ti₂N ends, before relaxing and in one cell of its face, in Ti₃N, Ti at 0.4 Å, N at 1.4 Å, Ti₃N at 2.4 Å", "TaIr₃ ends, before relaxing and in one cell of its face, in Ir₂, TaIr at 1.4 Å, Ir₂ at 2.7 Å"], "other_endings": ["in the same DFT with TaIr₃ ending in TaIr, Ir₂ at 1.4 Å, TaIr at 2.7 Å, which ranks 0.95 J/m² behind: contact potential −0.33 eV and work of separation 4.75 J/m², with a bare work function of 4.05 eV for TaIr₃ and Ta–N nearest across (its joined cell's furthest atom, of Ti, moved 0.30 Å)", "in the same DFT with Ti₂N ending in N, Ti₃N at 1.1 Å, Ti at 1.4 Å, N at 2.3 Å, which ranks 1.17 J/m² behind: contact potential +0.47 eV and work of separation 4.53 J/m², with a bare work function of 4.10 eV for Ti₂N and Ir–N nearest across (its joined cell's furthest atom, of N, moved 1.28 Å; less sure, for a rearranged joined cell)"], "bonding": "shortest distance across 2.13 Å (Ir–N, the film's atom first); contacts within 1.17 times their covalent radii and 0.7 Å of both atoms' shortest: Ir–N 3.1 per nm² at 2.13–2.23 Å, Ir–Ti 29.5 per nm² at 2.43–2.94 Å, Ta–Ti 3.1 per nm² at 3.14 Å", "structure": {"cell_A": [[4.206, 5.566, 0.0], [-7.366, 5.566, 0.0], [0.0, 0.0, 40.32]], "symbols": "N Ti Ti Ti N Ti N Ti Ti Ti N Ti N Ti Ti Ti N Ti N Ti Ti Ti N Ti N Ti Ti Ti N Ti N Ti Ti Ti N Ti N Ti Ti Ti N Ti N Ti Ti Ti N Ti N Ti Ti Ti N Ti N Ti Ti Ti N Ti N Ti Ti Ti N Ti N Ti Ti Ti N Ti Ta Ir Ir Ir Ta Ir Ir Ir Ta Ir Ir Ir Ta Ir Ir Ir Ta Ir Ir Ir Ta Ir Ir Ir Ta Ir Ir Ir Ta Ir Ir Ir Ta Ir Ir Ir Ta Ir Ir Ir Ta Ir Ir Ir Ta Ir Ir Ir Ta Ir Ir Ir Ta Ir Ir Ir Ta Ir Ir Ir", "substrate_atoms": 72, "positions_from_the_learned_potential_A": [[0.51, 3.99, 6.96], [-2.33, 6.13, 7.75], [-2.64, 8.96, 7.89], [-5.14, 5.66, 7.89], [-3.91, 7.32, 7.67], [1.82, 3.0, 7.97], [-1.02, 5.14, 8.96], [-3.87, 7.3, 9.89], [3.08, 4.63, 10.07], [0.59, 1.34, 10.07], [1.83, 2.98, 10.05], [0.2, 4.22, 10.34], [-2.62, 6.36, 11.24], [1.91, 2.93, 12.15], [-4.27, 5.82, 12.37], [-2.56, 8.09, 12.37], [0.27, 4.17, 12.37], [-1.38, 5.41, 12.58], [-4.21, 7.55, 13.51], [0.33, 4.12, 14.44], [-5.85, 7.02, 14.63], [-4.13, 9.27, 14.64], [-1.32, 5.36, 14.64], [-2.96, 6.6, 14.87], [1.58, 3.18, 15.76], [-1.3, 5.28, 16.72], [-0.09, 2.66, 16.85], [1.66, 4.91, 16.9], [-2.9, 6.53, 16.97], [-4.57, 7.75, 17.09], [-0.1, 4.34, 18.04], [-2.81, 6.62, 19.09], [-3.28, 9.39, 18.99], [-5.64, 6.05, 19.35], [-4.51, 7.76, 19.16], [1.15, 3.32, 19.23], [-1.07, 9.55, 6.96], [3.45, 6.13, 7.75], [-1.06, 3.4, 7.89], [0.65, 5.66, 7.89], [1.88, 7.32, 7.67], [0.24, 8.56, 7.97], [-6.81, 5.14, 8.96], [1.92, 7.3, 9.89], [-2.71, 4.63, 10.07], [-0.99, 6.9, 10.07], [0.25, 8.55, 10.05], [-5.58, 4.22, 10.34], [-1.04, 0.79, 11.24], [0.33, 8.49, 12.15], [1.51, 5.82, 12.37], [-0.98, 2.52, 12.37], [-1.31, 9.74, 12.37], [-2.96, 10.98, 12.58], [1.58, 7.55, 13.51], [-1.25, 9.69, 14.44], [-0.07, 7.01, 14.64], [-2.56, 3.71, 14.65], [-2.89, 10.93, 14.64], [2.83, 6.6, 14.86], [-0.01, 8.74, 15.78], [-6.99, 5.36, 16.71], [-1.65, 8.19, 16.91], [-4.13, 4.88, 16.93], [-1.29, 0.99, 16.93], [-2.94, 2.24, 17.11], [-5.75, 4.37, 18.05], [-1.17, 0.94, 19.0], [-1.7, 3.8, 19.47], [0.13, 6.07, 19.03], [1.32, 7.74, 19.15], [-0.42, 8.82, 19.41], [0.73, 4.52, 33.33], [-1.9, 3.6, 33.36], [1.5, 6.83, 32.18], [-1.09, 5.93, 32.18], [-1.9, 3.6, 30.74], [0.73, 4.53, 30.74], [-1.11, 5.91, 29.36], [1.52, 6.85, 29.36], [0.73, 4.53, 27.98], [-1.9, 3.6, 27.98], [1.52, 6.85, 26.6], [-1.11, 5.92, 26.6], [-1.9, 3.59, 25.2], [0.72, 4.52, 25.2], [-1.1, 5.9, 23.86], [1.51, 6.84, 23.83], [0.73, 4.53, 22.33], [-1.87, 3.63, 22.43], [1.5, 6.92, 21.13], [-1.18, 5.94, 21.09], [-0.32, 8.24, 33.33], [-2.95, 7.31, 33.36], [-3.76, 4.98, 32.18], [-2.15, 9.64, 32.18], [-2.96, 7.31, 30.74], [-0.32, 8.24, 30.74], [-2.17, 9.63, 29.36], [-3.74, 4.99, 29.36], [-0.33, 8.24, 27.98], [-2.96, 7.31, 27.98], [-3.74, 4.99, 26.6], [-2.17, 9.63, 26.6], [-2.96, 7.3, 25.2], [-0.32, 8.23, 25.21], [-2.18, 9.63, 23.9], [-3.74, 4.98, 23.84], [-0.34, 8.25, 22.5], [-2.94, 7.3, 22.53], [-3.73, 5.03, 21.06], [-2.16, 9.61, 21.19], [-5.58, 6.38, 33.33], [3.36, 5.45, 33.36], [-4.81, 8.69, 32.18], [-0.04, 2.22, 32.18], [3.36, 5.45, 30.74], [-5.58, 6.38, 30.74], [-0.06, 2.2, 29.36], [-4.8, 8.7, 29.36], [-5.59, 6.38, 27.98], [3.36, 5.46, 27.98], [-4.8, 8.7, 26.6], [-0.06, 2.21, 26.6], [3.34, 5.47, 25.19], [-5.59, 6.39, 25.21], [-0.06, 2.21, 23.83], [-4.81, 8.71, 23.85], [-5.6, 6.35, 22.48], [3.32, 5.44, 22.45], [-4.72, 8.66, 21.18], [-0.08, 2.13, 21.06]], "relaxed_positions_A": [[0.51, 3.99, 6.96], [-2.33, 6.13, 7.75], [-2.64, 8.96, 7.89], [-5.14, 5.66, 7.89], [-3.91, 7.32, 7.67], [1.82, 3.0, 7.97], [-1.02, 5.14, 8.96], [-3.87, 7.3, 9.89], [3.08, 4.63, 10.07], [0.59, 1.34, 10.07], [1.83, 2.98, 10.05], [0.2, 4.22, 10.34], [-2.62, 6.36, 11.24], [1.91, 2.93, 12.15], [-4.27, 5.82, 12.37], [-2.56, 8.09, 12.37], [0.27, 4.17, 12.37], [-1.38, 5.41, 12.58], [-4.21, 7.55, 13.51], [0.33, 4.12, 14.44], [-5.86, 7.02, 14.63], [-4.14, 9.27, 14.65], [-1.32, 5.36, 14.66], [-2.96, 6.6, 14.86], [1.58, 3.18, 15.77], [-1.3, 5.28, 16.73], [-0.08, 2.65, 16.88], [1.64, 4.91, 16.91], [-2.9, 6.54, 16.97], [-4.56, 7.75, 17.11], [-0.11, 4.34, 18.06], [-2.8, 6.62, 19.14], [-3.24, 9.37, 18.99], [-5.66, 6.07, 19.37], [-4.51, 7.77, 19.18], [1.18, 3.37, 19.27], [-1.07, 9.55, 6.96], [3.45, 6.13, 7.75], [-1.06, 3.4, 7.89], [0.65, 5.66, 7.89], [1.88, 7.32, 7.67], [0.24, 8.56, 7.97], [-6.81, 5.14, 8.96], [1.92, 7.3, 9.89], [-2.71, 4.63, 10.07], [-0.99, 6.9, 10.07], [0.25, 8.55, 10.05], [-5.58, 4.22, 10.34], [-1.04, 0.79, 11.24], [0.33, 8.49, 12.15], [1.51, 5.82, 12.37], [-0.98, 2.52, 12.37], [-1.31, 9.74, 12.37], [-2.96, 10.98, 12.58], [1.58, 7.55, 13.51], [-1.25, 9.69, 14.44], [-0.06, 7.01, 14.65], [-2.57, 3.71, 14.64], [-2.89, 10.93, 14.65], [2.83, 6.61, 14.85], [-0.01, 8.73, 15.78], [-6.99, 5.37, 16.74], [-1.65, 8.19, 16.92], [-4.14, 4.89, 16.92], [-1.3, 0.99, 16.95], [-2.93, 2.24, 17.11], [-5.73, 4.38, 18.05], [-1.21, 0.85, 19.05], [-1.68, 3.77, 19.55], [0.1, 6.09, 19.03], [1.31, 7.75, 19.16], [-0.39, 8.87, 19.42], [0.75, 4.54, 33.33], [-1.88, 3.61, 33.37], [1.52, 6.85, 32.18], [-1.07, 5.94, 32.18], [-1.88, 3.61, 30.74], [0.75, 4.54, 30.75], [-1.09, 5.93, 29.36], [1.54, 6.86, 29.36], [0.75, 4.54, 27.98], [-1.88, 3.61, 27.98], [1.54, 6.86, 26.6], [-1.09, 5.93, 26.6], [-1.88, 3.61, 25.2], [0.75, 4.54, 25.21], [-1.08, 5.93, 23.87], [1.52, 6.85, 23.83], [0.75, 4.53, 22.36], [-1.85, 3.64, 22.42], [1.51, 6.92, 21.11], [-1.15, 5.94, 21.11], [-0.3, 8.25, 33.33], [-2.93, 7.32, 33.37], [-3.74, 4.99, 32.18], [-2.12, 9.65, 32.18], [-2.93, 7.32, 30.74], [-0.3, 8.25, 30.75], [-2.15, 9.64, 29.36], [-3.72, 5.0, 29.36], [-0.3, 8.25, 27.98], [-2.94, 7.32, 27.98], [-3.72, 5.0, 26.6], [-2.15, 9.64, 26.6], [-2.94, 7.32, 25.2], [-0.3, 8.24, 25.22], [-2.15, 9.65, 23.91], [-3.72, 4.99, 23.84], [-0.33, 8.27, 22.5], [-2.93, 7.31, 22.53], [-3.7, 5.03, 21.05], [-2.16, 9.64, 21.19], [-5.56, 6.39, 33.33], [3.38, 5.47, 33.37], [-4.79, 8.7, 32.18], [-0.02, 2.23, 32.18], [3.38, 5.47, 30.74], [-5.56, 6.4, 30.75], [-0.04, 2.22, 29.36], [-4.78, 8.72, 29.36], [-5.56, 6.39, 27.98], [3.38, 5.47, 27.98], [-4.78, 8.71, 26.6], [-0.04, 2.22, 26.6], [3.37, 5.48, 25.18], [-5.57, 6.4, 25.22], [-0.04, 2.22, 23.84], [-4.8, 8.71, 23.87], [-5.57, 6.36, 22.49], [3.35, 5.47, 22.47], [-4.7, 8.72, 21.19], [-0.05, 2.15, 21.06]], "largest_force_eV_per_A": 0.018}, "run_times": ["structure search with the learned potential PET-MAD and D3 (132 atoms): 260 s on 16 vCPUs (AMD EPYC).", "r²SCAN+rVV10 relaxation of a slab in our DFT code, 7 runs (60 to 132 atoms): 56 to 415 s each on 16 vCPUs (AMD EPYC).", "r²SCAN+rVV10 single point of a slab in our DFT code, 3 runs (132 atoms): 222 to 298 s each on 60 vCPUs (Intel Xeon).", "r²SCAN+rVV10 single point of a slab in our DFT code, 4 runs (60 to 72 atoms): 88 to 129 s each on 16 vCPUs (AMD EPYC, Intel Xeon)."]}